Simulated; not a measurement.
{"formula": "Zr4AuSnC2", "space_group": "P-6m2", "property": "magnetic moments under pressure", "method": {"name": "r²SCAN, from cells of slightly less and more volume with the shape and atoms relaxed, at 0 K", "program": "dft", "known_error": "In our tests of r²SCAN on three strongly magnetic metals, the net moment's fall with pressure was within 12% of the measured one in two of them, but three times too small in YFe₂, and in 29 crystals whose d ln m/d ln V was 1 or more, another meta-GGA found no magnetic order in half, and typically differed by a factor of two in the rest."}, "notes": ["The values leave out spin–orbit coupling."], "caution": "The crystal's structure or ground state is in some doubt; see the notes after the results.", "structure": {"cell": {"a": 3.358, "c": 14.385}, "sites": [["Zr", "2g", 0, 0, 0.3314], ["Zr", "2h", "1/3", "2/3", 0.1554], ["Au", "1a", 0, 0, 0], ["Sn", "1d", "1/3", "2/3", 0.5], ["C", "2i", "2/3", "1/3", 0.2443]], "relaxed_in": "r²SCAN", "starting_structure": "a calculated one from the Open Quantum Materials Database"}, "values": {"log_moment_slope_with_log_volume": null, "hydrostatic_bulk_modulus_GPa": 142}, "ground_state": {"method": "r²SCAN", "program": "dft", "energy_above_hull_meV_per_atom": 44, "magnetic_order": "ferromagnetic", "kind_of_order_is_decided_in_this_method": false}, "notes_on_the_results": {"notes": ["With 2% less and more volume (steps of 0.02 in ln V), and the shape and atoms relaxed, in the same magnetic order, the pressure changes by +2.93 and −2.74 GPa, which is a bulk modulus of 142 GPa. Each 1% of volume changes a by 0.34% and c by 0.32%.", "The moments are lost when squeezed, so no slope is given. From the squeezed cell to the stretched one, the integral of the spin density's size is 0.000, 0.068 and 0.074 μB per atom.", "The remaining notes are on the crystal's structure and ground state.", "The magnetic order is undecided, since a rougher run with opposed spins, which are slight within the atomic spheres, ended near or below parallel spins and wasn't followed up. DFT often gives a metal weak moments that the real one lacks, so this one's may not be real."]}, "run_times": {"this_property": ["r²SCAN relaxation in a fixed cell, 6 runs (8 atoms, 900 k-points, spin-polarised): from 26 s to 64 s (both of those: 3 steps) on 16 vCPUs, summing to 4.3 min."]}}